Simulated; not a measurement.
{"formula": "Ti6CoP2", "space_group": "P-62m", "property": "plasma frequency and Fermi velocity", "method": {"name": "r²SCAN", "program": "The DFT code and BoltzTraP2 26.3.1", "known_error": "In our tests on 28 metals, its plasma frequencies missed the measured ones by 13% in the median and were mostly too high, most of all in the magnets Fe and FeSn, at 1.7 and 2.6 times the measured."}, "notes": ["BoltzTraP2 interpolated the bands from 908 irreducible k-points. The sums over the Fermi surface are at 300 K, without spin–orbit coupling, averaged over magnetic domains. The plasma frequency is Drude's, unscreened. All electrons are taken to have one mean free path λ, which isn't calculated. Correlations that make electrons heavier are left out.", "These are the figures of the magnetic order that is given, and can change much with that order.", "The remaining notes are on the crystal's structure and ground state.", "r²SCAN puts the magnetic metals Cr, Fe and Co too low in energy beside many of their compounds, so one that has been made can seem unstable, most of all where that element is among its competing phases."], "caution": "The crystal's structure or ground state is in some doubt; see the notes after the results.", "structure": {"cell": {"a": 6.814, "c": 3.281}, "sites": [["Ti", "3f", 0.4144, 0, 0], ["Ti", "3g", 0.7466, 0, 0.5], ["Co", "1a", 0, 0, 0], ["P", "2d", "1/3", "2/3", 0.5]], "relaxed_in": "r²SCAN", "starting_structure": "a calculated one from the Open Quantum Materials Database"}, "values": {"plasma_frequency_eV": 2.06, "rms_fermi_velocity_1e5_m_per_s": 2.08, "resistivity_times_mean_free_path_1e-16_ohm_m2": 26.7, "lowest_plasma_frequency_eV": 1.37, "highest_plasma_frequency_eV": 3.0, "resistivity_times_mean_free_path_along_best_axis_1e-16_ohm_m2": 13.4, "resistivity_times_mean_free_path_along_worst_axis_1e-16_ohm_m2": 53.6}, "ground_state": {"method": "r²SCAN", "program": "dft", "energy_above_hull_meV_per_atom": 51, "magnetic_order": "antiferromagnetic"}, "notes_on_the_results": {"notes": ["The plasma frequency is 1.37 eV in the ab plane and 3.00 along c, with a root mean square of 2.06. On their own k-mesh, these sums have 0.55 states per eV and atom at the Fermi level.", "The resistivity times λ is 53.6 × 10⁻¹⁶ Ω m² in the ab plane and 13.4 along c, with a harmonic mean of 26.7.", "The remaining notes are on the crystal's structure and ground state.", "DFT often gives a metal weak moments that the real one lacks, so this one's may not be real."]}, "run_times": {"this_property": ["r²SCAN single point with band energies, 8 runs (18 atoms, 512 k-points, spin-polarised): from 82 s (bands at 58 k-points) to 2.9 min (bands at 320 k-points) on 16 vCPUs (AMD EPYC), summing to 18 min.", "BoltzTraP2, band interpolation and Boltzmann transport, 4 runs (18 atoms, 24 bands): from 7 s (58 irreducible k-points) to 17 s (908 irreducible k-points) on 4 vCPUs (AMD EPYC), summing to 42 s.", "Together these used 4.8 vCPU-hours."]}}